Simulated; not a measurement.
{"formula": "Sc6RhCu5", "space_group": "Cmmm", "property": "orbital make-up of the electronic states", "method": {"name": "r²SCAN, with Löwdin's projections of the states", "program": "our DFT code", "known_error": "In our tests on 61 crystals, our DFT code and VASP agreed within 0.05 eV on a centre and 1 point on a share nine times in ten, but another choice of orbitals often changes a share by 10 to 60% of itself, and typically moves a centre by 0.1 eV, or by 0.3 for an early metal's d and 0.7 for a metal's p."}, "notes": ["Our DFT code projects the states on free atoms' orbitals, made orthogonal by Löwdin's method, and our own script averages over energy, so counts and shares are approximate.", "A shell's centre is the mean energy of the middle 80% of its filled states, over all its element's atoms, and its marks are the means around their 10% and 90% points. Its count includes its share of the bonds, so a formally empty shell has one too.", "Energies are from the Fermi level, and states are counted down to −12 eV, or −17 for Sc 3d. A shell may have gaps between its marks, so its centre is a mean and needn't be a level. Weight in a distant band can pull a mark far out, and the centre too.", "Densities of states are of both spins, and are converged to about 5%, except beside narrow peaks and in dips. Those at the Fermi level are averaged over about 0.1 eV, so beside a steep edge they take in its tail.", "The rest of the states lies in shells that aren't named, such as most elements' outer s, or in no orbital, as between the atoms. Most metals' empty p shells aren't projected on, so their neighbours' counts and shares take in part of that weight.", "The d shell of Sc is wide enough to take in part of the neighbours' states, so its weight in the filled states and at the Fermi level can be too high."], "values": {"filled_shells": {"Sc 3d": {"electrons_per_atom": 1.9, "centre_eV": -2.0, "lower_mark_eV": -4.1, "upper_mark_eV": -0.3}, "Rh 4d": {"electrons_per_atom": 8.4, "centre_eV": -2.78, "lower_mark_eV": -3.9, "upper_mark_eV": -1.8}, "Cu 3d": {"electrons_per_atom": 9.7, "centre_eV": -3.35, "lower_mark_eV": -3.8, "upper_mark_eV": -2.7}}, "states_at_the_fermi_level_per_eV_per_atom": 0.65, "mean_states_per_eV_per_atom_in_ranges_from_the_fermi_level": {"−1.5 to 0 eV": 0.56, "−0.3 to 0 eV": 0.67, "0 to 0.3 eV": 0.62, "0 to 1.5 eV": 0.82}, "shares_at_the_fermi_level_percent": {"Sc 3d": 58, "Cu 3d": 8, "Rh 4d": 3, "the rest": 32}, "states_at_the_fermi_level_per_eV_per_atom_of_its_element": {"Sc 3d": 0.76, "Rh 4d": 0.22, "Cu 3d": 0.12}}, "structure": {"cell": {"a": 4.58, "b": 13.767, "c": 6.433}, "sites": [["Sc", "4k", 0, 0, 0.2485], ["Sc", "8n", 0, 0.3342, 0.2498], ["Rh", "2b", 0.5, 0, 0], ["Cu", "2c", 0.5, 0, 0.5], ["Cu", "4i", 0, 0.166, 0], ["Cu", "4j", 0, 0.1644, 0.5]], "relaxed_in": "r²SCAN", "starting_structure": "a calculated one from the Alexandria database"}, "ground_state": {"method": "r²SCAN", "program": "our DFT code", "energy_above_hull_meV_per_atom": 3, "magnetic_order": "none"}, "notes_on_the_results": {"notes": ["Within 1.5 eV of the Fermi level the density of states, per eV and atom and averaged over about 0.1 eV, is highest (1.36) at +0.75 eV. It stays above half of that from +0.38 to +0.93 eV. Within 1.5 eV of the Fermi level it is lowest (0.32) at the lower end of that range."]}, "run_times": {"this_property": ["Our DFT code, r²SCAN single point with density of states (12 atoms, 384 k-points, 2,250-point k-mesh for the density of states): 51 s on 16 vCPUs (AMD EPYC)."]}}